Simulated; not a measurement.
{"formula": "Cs5BaI8", "space_group": "I-4", "property": "relaxed structure and formation energy", "method": {"name": "r²SCAN+rVV10", "program": "dft", "known_error": "On compounds with a large volume per atom in our tests, it missed measured formation enthalpies by 0.06 eV per atom and volumes by 1.7% on average. Its competing phases and elements may have used any of our builds. Put on one zero, their energies agreed within 0.13 meV per atom in nine of ten, but about one magnetic run in fifty ended in another state."}, "notes": ["The values with spin–orbit coupling rest on a further run, with no atom moved and the spins started along c. All the others leave it out.", "The hull is built from a list of measured and predicted phases of these elements, in the same method. Most of those were relaxed by a learned potential and then loosely by DFT, which in a few left the potential's cell as it was.", "The states at the Fermi level are averaged over about 0.1 eV.", "A label such as Cs1 counts that element's sites, in the structure's order.", "The formation energy is relative to bcc Cs, bcc Ba and solid I₂.", "Our list of phases has no other structure of this formula, so none was compared.", "Without a U, r²SCAN+rVV10 can turn an insulating oxide or halide with moments into a metal.", "r²SCAN+rVV10 can give a metal moments that are too large, or that the real one lacks, and can choose the wrong order."], "caution": "Some of these results are doubtful; see the notes after them.", "structure": {"cell": {"a": 11.081, "c": 11.101}, "sites": [["Cs", "2a", 0, 0, 0], ["Cs", "8g", 0.1165, 0.2417, 0.636], ["Ba", "2c", 0, 0.5, 0.25], ["I", "8g", 0.0649, 0.3422, 0.9714], ["I", "8g", 0.082, 0.1935, 0.2975]], "relaxed_in": "r²SCAN+rVV10", "before_relaxation": {"source": "a calculated one from the Alexandria database", "space_group": "I-4", "cell": {"a": 11.396, "c": 11.352}, "sites": [["Cs", "2a", 0, 0, 0], ["Cs", "8g", 0.1173, 0.24, 0.6354], ["Ba", "2c", 0, 0.5, 0.25], ["I", "8g", 0.0608, 0.3457, 0.972], ["I", "8g", 0.0804, 0.1971, 0.2963]]}}, "values": {"formation_energy_eV_per_atom": -1.688, "energy_above_hull_meV_per_atom": 61, "cohesive_energy_eV_per_atom": 2.96, "band_gap_eV": 0.0, "states_at_fermi_level_per_eV_per_atom": 0.72, "unenhanced_sommerfeld_coefficient_mJ_per_K2_per_mol_of_atoms": 1.69, "density_g_per_cm3": 4.43, "volume_Å3_per_atom": 48.68, "magnetic_order": "ferromagnetic", "kind_of_order_is_decided_in_this_method": false, "net_moment_μB_per_formula_unit": 1.0, "formation_energy_with_spin_orbit_eV_per_atom": -1.683, "band_gap_with_spin_orbit_eV": 0.0, "states_at_fermi_level_with_spin_orbit_per_eV_per_atom": 0.73, "dimensions_of_bonding": 3, "is_polar": false, "nearest_neighbours_Å": {"Ba–I": 3.56, "Cs–I": 3.76}, "neighbours": {"Cs1": "8 I (4 at 3.87 and 4 at 4.04 Å)", "Cs2": "8 I at 3.76 to 4.08 Å", "Ba": "8 I (4 at 3.56 and 4 at 3.63 Å)", "I1": "1 Ba at 3.63 Å and 5 Cs at 3.80 to 4.08 Å", "I2": "1 Ba at 3.56 Å and 5 Cs at 3.76 to 4.04 Å"}, "lowest_mixture_of_other_formulas": [{"formula": "CsI", "space_group": "Pm-3m", "share_of_atoms": 0.571, "formation_energy_eV_per_atom": -1.802, "structure_is_from": "the Materials Project"}, {"formula": "CsBa2I5", "space_group": "P2_1/c", "share_of_atoms": 0.286, "formation_energy_eV_per_atom": -2.039, "structure_is_by_analogy": true}, {"formula": "CsI3", "space_group": "Pnma", "share_of_atoms": 0.143, "formation_energy_eV_per_atom": -0.954, "structure_is_from": "the Materials Project"}], "energy_above_that_mixture_meV_per_atom": 61}, "notes_on_the_results": {"notes": ["DFT reaches this structure both by itself and after a learned potential has taken the relaxation's first steps. No distortion of lower symmetry was looked for, except any that an order of spins or orbitals brings, so the crystal may be unstable against one.", "The magnetic order is undecided, since the lowest states are too close to rank with confidence.", "Its Fermi level lies less than 0.1 eV below a gap of about 4.3 eV, with 1 hole between them for every 14 atoms."]}, "run_times": {"relaxation_and_ground_state": ["The learned potential PET-MAD, first guess at the structure, which DFT may not use (14 atoms): 18 s on 4 vCPUs (AMD EPYC).", "r²SCAN+rVV10 single point, 3 runs (14 atoms): from 10 s (45 k-points, light settings) to 13 s (16 k-points, spin-polarised) on 4 vCPUs (AMD EPYC), summing to 36 s.", "r²SCAN+rVV10 single point, 8 runs (spin-polarised, light settings): from 10 s to 50 s (both of those: 14 atoms, 45 k-points) on 16 vCPUs, summing to 3.4 min.", "r²SCAN+rVV10 relaxation, 4 runs (14 atoms, spin-polarised): from 25 s (3×3×3 k-mesh, 4 steps) to 62 s (4×4×4 k-mesh, 7 steps) on 16 vCPUs, summing to 2.6 min.", "r²SCAN+rVV10 single point with band energies, 2 runs (14 atoms, 5×5×5 k-mesh, spin-polarised): 33 s (bands at 54 k-points) and 55 s (bands at 16 k-points) on 16 vCPUs.", "r²SCAN+rVV10 single point with density of states (14 atoms, 3×3×3 k-mesh, 6×6×6 k-mesh for the density of states, spin-polarised): 19 s on 16 vCPUs (AMD EPYC).", "r²SCAN+rVV10+SOC single point with density of states (14 atoms, 3×3×3 k-mesh, 6×6×6 k-mesh for the density of states): 52 s on 16 vCPUs (AMD EPYC).", "Together these used 2.4 vCPU-hours."]}}